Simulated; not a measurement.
{"formula": "Rb2NaAlCl6", "space_group": "Fm-3m", "property": "spin–orbit splittings at the band edges", "method": {"name": "r²SCAN with spin–orbit coupling", "program": "dft", "known_error": "In our tests on 11 semiconductors with no atom heavier than tellurium, r²SCAN's split-off energies were typically 5% under the measured ones (in Carrier and Wei, arXiv:cond-mat/0403409), while its gaps are usually too narrow, and its spin splittings have had only one test against measurement (Sakano et al., arXiv:1205.3005)."}, "notes": ["The bands, and so the gap, were made self-consistent with spin–orbit coupling, with no atom moved.", "The crystal has an inversion, which with time reversal keeps every level twofold, so no band's spins are split.", "The remaining notes are on the crystal's structure and ground state.", "The gap of a halide in r²SCAN+rVV10 is typically 25 to 35% too narrow, by our tests."], "values": {"r²SCAN_gap_without_the_coupling_eV": 5.05, "r²SCAN_gap_with_the_coupling_eV": 5.03, "valence_top_at": "Γ", "conduction_bottom_at": "Γ", "valence_split_off_energy_eV": 0.067, "valence_spin_splitting_meV": 0, "valence_spin_splitting_coefficient_α_eV_Å": 0, "conduction_spin_splitting_meV": 0, "conduction_spin_splitting_coefficient_α_eV_Å": 0}, "structure": {"cell": {"a": 10.018}, "sites": [["Rb", "8c", 0.25, 0.25, 0.25], ["Na", "4a", 0, 0, 0], ["Al", "4b", 0.5, 0.5, 0.5], ["Cl", "24e", 0.2679, 0, 0]], "relaxed_in": "r²SCAN+rVV10", "starting_structure": "a calculated one from the Materials Project"}, "ground_state": {"method": "r²SCAN+rVV10", "program": "dft", "energy_above_hull_meV_per_atom": 0, "magnetic_order": "none"}, "notes_on_the_results": {"notes": ["Without the coupling, the valence edge at Γ is a threefold level. With it, the edge there is fourfold, counting spins, and a twofold level lies 67 meV lower, which is the split-off energy.", "Without the coupling, the conduction edge isn't a threefold level that lies clear of the other bands, so it gets no split-off energy."]}, "run_times": {"this_property": ["r²SCAN single point, 2 runs (10 atoms): 5 s (4×4×4 k-mesh) and 7 s (6×6×6 k-mesh) on 4 vCPUs (AMD EPYC).", "r²SCAN single point with band energies, 2 runs (10 atoms, 4×4×4 k-mesh): 4 s (bands at 2 k-points) and 9 s (bands at 20 k-points) on 4 vCPUs (AMD EPYC).", "r²SCAN+SOC single point with band energies (10 atoms, 4×4×4 k-mesh, with a search for the band edges over many further k-points): 3 s on 16 vCPUs (Intel Xeon).", "Together these used 2.5 vCPU-minutes."]}}